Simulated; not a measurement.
{"formula": "Ag3Al", "space_group": "I4/mmm", "property": "relaxed structure and formation energy", "method": {"name": "r²SCAN", "program": "dft", "known_error": "On alloys and other crystals with few anions or none in our tests, it missed measured formation enthalpies by 0.05 eV per atom and volumes by 1.5% on average. Its competing phases and elements may have used any of our builds. Put on one zero, their energies agreed within 0.13 meV per atom in nine of ten, but about one magnetic run in fifty ended in another state."}, "notes": ["A learned potential took the relaxation's first steps, and DFT finished it. No distortion of lower symmetry was looked for, except any that an order of spins or orbitals brings, so the crystal may be unstable against one.", "The hull is built from a list of measured and predicted phases of these elements, in the same method. Most of those were relaxed by a learned potential and then loosely by DFT, which in a few left the potential's cell as it was.", "In our tests the cohesive energies of 22 transition metals missed by 0.4 eV per atom on average, and a compound carries its elements' errors in proportion.", "The states at the Fermi level are averaged over about 0.1 eV.", "A label such as Ag1 counts that element's sites, in the structure's order.", "The formation energy is relative to fcc Ag and fcc Al."], "structure": {"cell": {"a": 4.033, "c": 8.182}, "sites": [["Ag", "2a", 0, 0, 0], ["Ag", "4d", 0, 0.5, 0.25], ["Al", "2b", 0, 0, 0.5]], "relaxed_in": "r²SCAN", "before_relaxation": {"source": "a calculated one from the Alexandria database", "space_group": "I4/mmm", "cell": {"a": 4.075, "c": 8.281}, "sites": [["Ag", "2a", 0, 0, 0], ["Ag", "4d", 0, 0.5, 0.25], ["Al", "2b", 0, 0, 0.5]]}}, "values": {"formation_energy_eV_per_atom": -0.028, "energy_above_hull_meV_per_atom": 36, "cohesive_energy_eV_per_atom": 3.08, "band_gap_eV": 0.0, "states_at_fermi_level_per_eV_per_atom": 0.3, "unenhanced_sommerfeld_coefficient_mJ_per_K2_per_mol_of_atoms": 0.71, "density_g_per_cm3": 8.75, "volume_Å3_per_atom": 16.64, "magnetic_order": "none", "dimensions_of_bonding": 3, "is_polar": false, "nearest_neighbours_Å": {"Ag–Ag": 2.85, "Ag–Al": 2.85}, "neighbours": {"Ag1": "4 Al at 2.85 Å and 8 Ag at 2.87 Å [cuboctahedron]", "Ag2": "8 Ag (4 at 2.85 and 4 at 2.87 Å) and 4 Al at 2.87 Å [cuboctahedron]", "Al": "12 Ag (4 at 2.85 and 8 at 2.87 Å) [cuboctahedron]"}, "lowest_mixture_of_other_formulas": [{"formula": "Ag4Al", "space_group": "P2_13", "share_of_atoms": 0.625, "formation_energy_eV_per_atom": -0.062, "structure_is_by_analogy": true}, {"formula": "Ag2Al", "space_group": "P-62m", "share_of_atoms": 0.375, "formation_energy_eV_per_atom": -0.055, "structure_is_by_analogy": true}], "energy_above_that_mixture_meV_per_atom": 32}, "measured": ["Measured on Ag3Al (Mn type (cP20), P4332): density 8.7 g/cm³."], "notes_on_the_results": {"notes": ["The crystal lies 36 meV per atom above another structure of this formula, one from the Materials Project in space group R3. That structure has a formation energy of −0.064 eV per atom and 16.8 Å³ per atom, and is listed with 20 atoms in its primitive cell. On its own mesh of k-points, that structure's gap is zero in r²SCAN.", "No lower state came from starting with parallel spins."]}, "run_times": {"relaxation_and_ground_state": ["The learned potential PET-MAD, first guess at the structure, which DFT may not use (4 atoms): 17 s on 4 vCPUs (AMD EPYC).", "r²SCAN single point, 4 runs (4 atoms): from 7 s (432 k-points, light settings) to 10 s (432 k-points, spin-polarised, light settings) on 4 vCPUs (Intel Xeon), summing to 34 s.", "r²SCAN relaxation (4 atoms, 600 k-points, 5 steps): 10 s on 4 vCPUs (Intel Xeon).", "r²SCAN relaxation (4 atoms, 3,200 k-points, 5 steps): 12 s on 16 vCPUs (Intel Xeon).", "r²SCAN single point with band energies (4 atoms, 800 k-points, bands at 278 k-points): 26 s on 4 vCPUs (Intel Xeon).", "Together these used 9.0 vCPU-minutes."]}}